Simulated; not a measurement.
{"formula": "Mg2AgGa5", "space_group": "I4/mmm", "property": "electric field gradients and quadrupole couplings", "method": {"name": "r²SCAN", "program": "dft", "known_error": "In our tests on 74 crystals, 83 quadrupole couplings of various elements lay typically 10% from the measured ones, and within 25% four times in five, though small ones can be far off."}, "notes": ["The gradients are for atoms at rest. Vzz is the tensor's principal value of largest size. A coupling is the size of eQVzz/h, for the isotope's tabulated quadrupole moment Q (Stone, IAEA, INDC(NDS)-0833, 2021). A site's number counts its element's sites in the structure's order."], "caution": "Some of these results are doubtful; see the notes after them.", "structure": {"cell": {"a": 5.123, "c": 11.24}, "sites": [["Mg", "4e", 0, 0, 0.2512], ["Ag", "2a", 0, 0, 0], ["Ga", "2b", 0, 0, 0.5], ["Ga", "8g", 0, 0.5, 0.1195]], "relaxed_in": "r²SCAN", "starting_structure": "a calculated one from the Alexandria database"}, "values": {"sites": {"Mg": {"Vzz_1e21_V_per_m2": -1.01, "asymmetry": 0.0, "isotope": "25Mg", "quadrupole_coupling_size_MHz": 4.87, "highest_NQR_line_MHz": 1.46}, "Ag": {"Vzz_1e21_V_per_m2": -1.82, "asymmetry": 0.0}, "Ga1": {"Vzz_1e21_V_per_m2": -6.23, "asymmetry": 0.0, "Vzz_axis": "along c (towards a neighbouring Mg)", "isotope": "69Ga", "quadrupole_coupling_size_MHz": 25.7, "highest_NQR_line_MHz": 12.9}, "Ga2": {"Vzz_1e21_V_per_m2": -2.08, "asymmetry": 0.17, "Vzz_axis": "along c (towards a neighbouring Ga)", "isotope": "69Ga", "quadrupole_coupling_size_MHz": 8.62, "highest_NQR_line_MHz": 4.33}}}, "ground_state": {"method": "r²SCAN", "program": "dft", "energy_above_hull_meV_per_atom": 138, "magnetic_order": "none"}, "notes_on_the_results": {"notes": ["At Ga2, a coarser mesh of k-points changes the gradient by 7%.", "By Löwdin's projections, Ga1's p orbital along the axis of Vzz holds 0.86 electrons, and the two across it 0.61 each on average; Ga2's p orbital along the axis of Vzz holds 0.78 electrons, and the two across it 0.79 each on average. These counts move charge from anions to cations, so they compare only between sites with like neighbours, and to about 0.03 electron. In our tests such counts followed large changes of a gradient, but not always those of about 10%.", "At Mg and Ag, a coarser mesh of k-points may change the gradient by up to a quarter, or by 0.04 × 10²¹ V/m² where it is small."]}, "run_times": {"this_property": ["r²SCAN single point with electric field gradients (8 atoms, 3,200 k-points): 22 s on 16 vCPUs (Intel Xeon).", "r²SCAN single point with electric field gradients (8 atoms, 1,600 k-points): 36 s on 4 vCPUs (Intel Xeon).", "r²SCAN single point (8 atoms, 600 k-points): 36 s on 4 vCPUs (Intel Xeon).", "Together these used 11 vCPU-minutes."]}}